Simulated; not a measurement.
{"formula": "K2Ru3O8", "space_group": "C2/m", "property": "Bader charges", "method": {"name": "r²SCAN, with Bader's analysis of the density", "program": "our DFT code", "known_error": "In our tests on over 100 crystals, our DFT code's and VASP's mean charges of an element differed by 0.01 e in the median, and by about 0.3 e at most, in perchlorates, where our DFT code's match a calculation with all the electrons."}, "notes": ["Sites are numbered by element in the order of the structure's list, and are given only where an element's atoms differ by 0.05 e or more.", "A Bader charge is not an oxidation state: in a salt it's usually smaller, and in an alloy it also counts how the atoms share the space.", "Our own script averages the atoms' charges, and gives any maximum of the density on a bond between two like atoms of a non-metal or metalloid to those atoms.", "The remaining notes are on the crystal's structure and ground state.", "r²SCAN can choose the wrong magnetic order, or give one to a crystal that really has none."], "caution": "The crystal's structure or ground state is in some doubt; see the notes after the results.", "structure": {"cell": {"a": 12.583, "b": 6.249, "c": 5.175, "beta": 108.93}, "sites": [["K", "4i", 0.2726, 0, 0.8302], ["Ru", "2a", 0, 0, 0], ["Ru", "4h", 0, 0.2641, 0.5], ["O", "4i", 0.0804, 0, 0.3966], ["O", "4i", 0.4047, 0, 0.5203], ["O", "8j", 0.0837, 0.2167, 0.8799]], "relaxed_in": "r²SCAN", "starting_structure": "a calculated one from the Alexandria database"}, "values": {"mean_charges_e": {"K": 0.88, "Ru": 1.99, "O": -0.97}, "charges_of_unlike_sites_e": {"Ru1": 2.08, "Ru2": 1.95, "O1": -1.0, "O2": -0.92, "O3": -0.97}, "mean_basin_volumes_Å3": {"K": 19.9, "Ru": 10.9, "O": 14.4}}, "ground_state": {"method": "r²SCAN", "program": "our DFT code", "energy_above_hull_meV_per_atom": 52, "magnetic_order": "antiferromagnetic"}, "notes_on_the_results": {"notes": ["The basins leave out 2% of the cell, where the density is under 0.001 electrons per bohr³.", "The remaining notes are on the crystal's structure and ground state.", "Without a U, the gap in r²SCAN of a compound with moments on an open d shell can be several times too narrow.", "The ground state leaves out spin–orbit coupling, which is strong on Ru, and can change or remove the moments, and with them the order and any gap."]}, "run_times": {"this_property": ["Our DFT code, r²SCAN single point with Bader charges (26 atoms, 105 k-points, spin-polarised): 44 s on 16 vCPUs (Intel Xeon)."]}}